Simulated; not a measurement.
{"formula": "Sr3Mo2O7", "space_group": "I4/mmm", "property": "electron–phonon coupling and superconductivity", "method": {"name": "An attempt at harmonic phonons and their coupling to the electrons by linear response in r²SCAN, without spin–orbit coupling, and then at the isotropic Eliashberg equations, with an assumed μ* of 0.13, the conventional value (arXiv:cond-mat/9604124), which we take at the phonons' root mean square energy", "program": "dft", "known_error": "In our tests on 39 superconductors it gave 0.3 to 5.5 times the measured transition temperature, and typically 1.3 times, on 20 its λ was typically 1.5 times the value inferred from experiment, and a few metals that hardly superconduct, or don't, got transitions of up to 12 K."}, "notes": ["The remaining notes are on the crystal's structure and ground state.", "Without a U, r²SCAN can turn an insulating oxide or halide with moments into a metal.", "r²SCAN can give a metal moments that are too large, or that the real one lacks, and can choose the wrong order."], "caution": "Some of these results are doubtful; see the notes after them.", "structure": {"cell": {"a": 3.958, "c": 20.765}, "sites": [["Sr", "2a", 0, 0, 0], ["Sr", "4e", 0, 0, 0.1865], ["Mo", "4e", 0, 0, 0.4023], ["O", "2b", 0, 0, 0.5], ["O", "4e", 0, 0, 0.3033], ["O", "8g", 0, 0.5, 0.097]], "relaxed_in": "r²SCAN", "starting_structure": "a calculated one from the Materials Project"}, "values": {"electron_phonon_coupling_lambda": null, "superconducting_temperature_K": null}, "ground_state": {"method": "r²SCAN", "program": "dft", "energy_above_hull_meV_per_atom": 0, "magnetic_order": "antiferromagnetic"}, "notes_on_the_results": {"notes": ["No value is given. The ground state has moments, which a run in PBEsol didn't keep, and this calculation is of the crystal without them.", "The run's numbers follow all the same. They may be far off.", "The DFT code relaxed the crystal again in r²SCAN, where its volume is 0.9% smaller. Linear response gave its harmonic phonons and their coupling to the electrons, on a mesh that stands for a supercell 12 Å wide. The electrons' smearing of 0.4 eV, with which the phonons were calculated, can hide a weak charge-density wave. For the sums over the Fermi surface, the phonons and their coupling were interpolated onto a much denser mesh.", "Coupling: λ = 0.32, with 0.41 states per eV per atom at r²SCAN's Fermi level. The phonons that couple have a logarithmic mean of 27.2 meV and a root mean square of 42.8 meV, so λ⟨ω²⟩ = 587 meV². That product goes inversely as the mass of the atoms that move, so it weighs light atoms most, and compares the strength of scattering only between crystals of like masses. The highest phonon is 83.7 meV.", "Phonons under 29.1 meV give half of λ. By wavevector, the 38% of the zone that couples most strongly gives half. The three lowest of the 36 branches give 16%. By the atoms that move, Sr gives 0.09, Mo gives 0.06 and O gives 0.18.", "Transition: the isotropic Eliashberg equations give none down to 0.1 K with an assumed repulsion of μ* = 0.13, and 0.21 K with 0.10. The anisotropic equations, which let the gap vary over the Fermi surface as it can in a clean crystal, and follow the density of states away from the Fermi level, give 0.17 K.", "The coupling makes the electrons 1 + λ = 1.32 times as heavy, and with that their heat capacity over the temperature is γ = 15.14 mJ/(mol K²) per formula unit. The bands alone give a plasma energy of E = 4.0 eV and a Fermi speed of v = 0.45 × 10⁶ m/s, in the mean over directions. With no isotropic transition, no gap, penetration depth or coherence length is given.", "With an eighth of the points on the mesh for the Fermi surface, λ comes out within 1%. The full mesh's density of states is within 3% of the converged one. The phonons' own mesh wasn't refined. The phonons were calculated directly at none of the wavevectors that would double the primitive cell, so an instability there could be missed.", "The remaining notes are on the crystal's structure and ground state.", "In its magnetic order, a distortion strains the crystal by up to 1.0%, which is averaged out in the structure that is given."]}, "run_times": {"this_property": ["r²SCAN single point, 2 runs (12 atoms): 5 s (64 k-points) and 11 s (675 k-points) on 4 vCPUs (AMD EPYC).", "r²SCAN relaxation (12 atoms, 256 k-points, 7 steps): 7 s on 16 vCPUs (AMD EPYC).", "r²SCAN DFPT electron–phonon coupling with its ground state, Boltzmann resistivity and Eliashberg equations (12 atoms, 243 k-points, 9-point q-mesh, 4,608-point fine k- and q-mesh): 29 min on 60 vCPUs (Intel Xeon).", "Together these used 29 vCPU-hours."]}}